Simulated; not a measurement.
{"formula": "C16H16BrF3O2", "space_group": "P2_1", "property": "orbital make-up of the electronic states", "method": {"name": "r²SCAN+rVV10, with Löwdin's projections of the states", "program": "our DFT code", "known_error": "In our tests on 61 crystals, our DFT code and VASP agreed within 0.05 eV on a centre and 1 point on a share nine times in ten, but another choice of orbitals often changes a share by 10 to 60% of itself, and typically moves a centre by 0.1 eV, or by 0.3 for an early metal's d and 0.7 for a metal's p."}, "notes": ["Our DFT code projects the states on free atoms' orbitals, made orthogonal by Löwdin's method, and our own script averages over energy, so counts and shares are approximate.", "A shell's centre is the mean energy of the middle 80% of its filled states, over all its element's atoms, and its marks are the means around their 10% and 90% points. Its count includes its share of the bonds, so a formally empty shell has one too.", "What a shell has below the lowest energy that is counted, as in the 2s bands of N, O and F, is left out, so its count can be short.", "Energies are from the valence-band top, and states are counted down to −12 eV. A shell may have gaps between its marks, so its centre is a mean and needn't be a level. Weight in a distant band can pull a mark far out, and the centre too.", "The shares of the highest filled and the lowest empty state are means over any states that are degenerate with them. Those within 0.3 eV can differ, since a flatter band nearby can outweigh that state.", "The rest of the states lies in shells that aren't named, such as most elements' outer s, or in no orbital, as between the atoms.", "These states are calculated without spin–orbit coupling, which would split Br 4p.", "The remaining notes are on the crystal's structure and ground state.", "In a crystal of molecules, the gap in r²SCAN+rVV10 was typically 35 to 45% narrower than by G₀W₀ in our tests."], "values": {"filled_shells": {"C 2p": {"electrons_per_atom": 2.7, "centre_eV": -4.95, "lower_mark_eV": -9.6, "upper_mark_eV": -1.6}, "H 1s": {"electrons_per_atom": 0.7, "centre_eV": -5.1, "lower_mark_eV": -9.8, "upper_mark_eV": -2.2}, "O 2p": {"electrons_per_atom": 4.4, "centre_eV": -4.3, "lower_mark_eV": -8.7, "upper_mark_eV": -1.3}, "Br 4p": {"electrons_per_atom": 5.0, "centre_eV": -2.38, "lower_mark_eV": -5.6, "upper_mark_eV": -1.0}, "F 2p": {"electrons_per_atom": 5.2, "centre_eV": -6.33, "lower_mark_eV": -9.9, "upper_mark_eV": -4.5}}, "shares_within_0.3_eV_of_the_valence_band_top_percent": {"C 2p": 79, "Br 4p": 11, "O 2p": 7, "H 1s": 1, "F 2p": 1, "the rest": 2}, "shares_within_0.3_eV_of_the_conduction_band_bottom_percent": {"C 2p": 88, "O 2p": 3, "Br 4p": 2, "H 1s": 2, "the rest": 5}, "shares_of_the_highest_filled_state_percent": {"C 2p": 80, "Br 4p": 10, "O 2p": 6, "H 1s": 1, "F 2p": 1, "the rest": 2}, "shares_of_the_lowest_empty_state_percent": {"C 2p": 89, "O 2p": 3, "Br 4p": 2, "H 1s": 1, "the rest": 5}}, "structure": {"cell": {"a": 11.159, "b": 5.325, "c": 12.267, "beta": 100.58}, "sites": [["C", "2a", 0.0032, 0, 0.2893], ["C", "2a", 0.0055, 0.7203, 0.6501], ["C", "2a", 0.0781, 0.2724, 0.4452], ["C", "2a", 0.0879, 0.443, 0.8094], ["C", "2a", 0.1002, 0.8361, 0.3261], ["C", "2a", 0.1167, 0.1746, 0.9685], ["C", "2a", 0.1725, 0.1044, 0.4805], ["C", "2a", 0.1851, 0.887, 0.4216], ["C", "2a", 0.1897, 0.573, 0.8458], ["C", "2a", 0.1973, 0.377, 0.0286], ["C", "2a", 0.2653, 0.2855, 0.1409], ["C", "2a", 0.2734, 0.4987, 0.9503], ["C", "2a", 0.3423, 0.4899, 0.2075], ["C", "2a", 0.3734, 0.3282, 0.9237], ["C", "2a", 0.3803, 0.422, 0.3299], ["C", "2a", 0.4586, 0.1866, 0.3508], ["H", "2a", 0.0701, 0.4423, 0.4916], ["H", "2a", 0.0777, 0.8548, 0.6771], ["H", "2a", 0.109, 0.6658, 0.2801], ["H", "2a", 0.1338, 0.5263, 0.0425], ["H", "2a", 0.1967, 0.2184, 0.1874], ["H", "2a", 0.2119, 0.735, 0.8005], ["H", "2a", 0.2594, 0.7583, 0.4498], ["H", "2a", 0.2901, 0.6658, 0.2003], ["H", "2a", 0.298, 0.3966, 0.3657], ["H", "2a", 0.3214, 0.1221, 0.13], ["H", "2a", 0.3195, 0.6645, 0.9904], ["H", "2a", 0.424, 0.5273, 0.1727], ["H", "2a", 0.4104, 0.0211, 0.3125], ["H", "2a", 0.4302, 0.5805, 0.3735], ["H", "2a", 0.4577, 0.7069, 0.6826], ["H", "2a", 0.4844, 0.1487, 0.4396], ["O", "2a", 0.0616, 0.224, 0.8617], ["O", "2a", 0.0954, 0.9758, 0.0074], ["Br", "2a", 0.2856, 0.1806, 0.6116], ["F", "2a", 0.3297, 0.0979, 0.8898], ["F", "2a", 0.4258, 0.4214, 0.8419], ["F", "2a", 0.4636, 0.2904, 0.0112]], "relaxed_in": "r²SCAN+rVV10", "starting_structure": "a measured one from the Crystallography Open Database"}, "ground_state": {"method": "r²SCAN+rVV10", "program": "our DFT code", "energy_above_hull_meV_per_atom": 193, "magnetic_order": "none"}, "notes_on_the_results": {"notes": ["The remaining notes are on the crystal's structure and ground state.", "Its volume ends 5% smaller than in the measured structure from which it began. The calculation leaves out thermal and zero-point expansion."]}, "run_times": {"this_property": ["Our DFT code, r²SCAN+rVV10 single point with density of states (76 atoms, 45 k-points, 275-point k-mesh for the density of states): 5.0 min on 16 vCPUs (Intel Xeon)."]}}